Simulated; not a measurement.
{"formula": "Zn2ScO2(PO4)", "space_group": "C2/c", "property": "refractive index and optical absorption", "method": {"name": "r²SCAN by independent particles, moved to HSE06's gap, without excitons, local fields, phonons or spin–orbit coupling", "program": "dft", "known_error": "In our tests on 54 crystals with direct gaps over 1.2 eV, it missed the refractive index measured below the gap by 3% on average, while Abbe numbers were about a quarter too high, and absorption near the edge was often only half the measured."}, "notes": ["The remaining notes are on the crystal's structure and ground state.", "The gap in r²SCAN is typically 20 to 30% too narrow, by our tests."], "caution": "The crystal's structure or ground state is in some doubt; see the notes after the results.", "structure": {"cell": {"a": 12.086, "b": 6.051, "c": 6.545, "beta": 105.5}, "sites": [["Zn", "8f", 0.2383, 0.0975, 0.1521], ["Sc", "4e", 0, 0.8465, 0.25], ["P", "4e", 0, 0.3499, 0.25], ["O", "8f", 0.0123, 0.1895, 0.0756], ["O", "8f", 0.1008, 0.507, 0.323], ["O", "8f", 0.183, 0.0966, 0.8336]], "relaxed_in": "r²SCAN", "starting_structure": "a calculated one from the Alexandria database"}, "values": {"refractive_index_at_long_wavelengths": 1.81, "electronic_permittivity": 3.29, "refractive_index_at_589_nm": 1.84, "refractive_index_at_589_nm_by_polarisation": {"nearly perpendicular to the ab plane": 1.82, "along b": 1.84, "at 5° from a": 1.86}, "birefringence_at_long_wavelengths": 0.037, "birefringence_at_589_nm": 0.04, "abbe_number": 43, "onset_of_direct_absorption_at_1_per_μm_eV": 5.02, "onset_above_band_gap_eV": 0.07, "onset_of_direct_absorption_at_10_per_μm_eV": 6.04, "direct_absorption_at_589_nm_per_μm": 0, "efficiency_of_an_ideal_solar_cell_0.5_μm_thick_by_direct_absorption_percent": 0.0}, "ground_state": {"method": "r²SCAN", "program": "dft", "energy_above_hull_meV_per_atom": 71, "magnetic_order": "none"}, "notes_on_the_results": {"notes": ["Every transition is moved up by 1.32 eV, which makes the least direct gap 4.94 eV, as in HSE06. That is also its band gap.", "The transition across r²SCAN's least direct gap, at Γ, is allowed: its Kane energy 2|p|²/m is 1.34 eV, as a mean over polarisations.", "Some polarisation reaches 1 per μm at 4.95 eV, and at 5.55 eV all of them do, a spread of 0.59 eV. The first polarisation lies at 28° from c and the last at 13° from a, 89° apart.", "Up to 12 eV, the mean ε₂, smoothed by 0.1 eV, has peaks of 3.2 at 8.0 eV, 3.2 at 9.2 eV and 2.9 at 10.4 eV.", "The onsets share the error of HSE06's gap. In our tests on crystals other than halides to which it gave 4 to 6 eV, HSE06 missed 14 measured band gaps by 0.4 eV on average, nearly always too narrow, and 28 edges of absorption by as much, either way.", "The remaining notes are on the crystal's structure and ground state.", "The crystal's relaxation moved far from the starting structure."]}, "run_times": {"this_property": ["HSE06 single point with band energies (20 atoms, 3×3×3 k-mesh, bands at 6 k-points): 20 s on 16 vCPUs (AMD EPYC).", "r²SCAN single point with independent-particle optics (20 atoms, 90 k-points, 140 bands, k·p interpolation between the k-points): 69 s on 4 vCPUs (AMD EPYC).", "r²SCAN single point with independent-particle optics (20 atoms, 90 k-points, 1 k-point for the optics, 43 empty bands): 30 s on 4 vCPUs (AMD EPYC).", "Together these used 12 vCPU-minutes."]}}